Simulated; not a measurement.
{"formula": "LiSrPuO5", "space_group": "C2/c", "property": "effective masses", "method": {"name": "r²SCAN without spin–orbit coupling or phonons, as the bare bands' conductivity masses, averaged over each edge's carriers at 300 K", "program": "The DFT code and BoltzTraP2 26.3.1"}, "notes": ["A carrier's mass is the harmonic mean over directions.", "The distance to the next band is the least at one k-point, among the states within 0.1 eV of the edge.", "The moments are held in their order, which a real crystal may have lost at 300 K. Another order, even of nearly the same energy, can halve or double a heavy mass.", "In reality an actinide's 5f bands are much changed by spin–orbit coupling and by correlation, which are left out, so the figures for any edge that is made of them are only a rough guide.", "Coordinates of k are in the reciprocal axes of the conventional cell.", "The remaining notes are on the crystal's structure and ground state.", "A partly filled 5f shell has several states in r²SCAN, and a calculation can end in one that is up to 0.1 eV per atom above the lowest, with another gap and another ranking of the magnetic orders.", "r²SCAN puts the filled 5f levels of plutonium too high and the empty ones too low, so the real gap may be much wider than r²SCAN's, as it was by 1.5 to 2 eV in our tests of three dioxides.", "With spin–orbit coupling a gap in r²SCAN is usually too narrow, so it needn't be nearer the real one than the gap without.", "r²SCAN can choose the wrong magnetic order, or give one to a crystal that really has none."], "caution": "Some of these results are doubtful; see the notes after them.", "values": {"electron_mass_mₑ": 5.4, "electron_masses_by_direction_mₑ": {"along [101]": 2.2, "at 8° from [10−1]": 13, "along b": 39}, "electron_density_of_states_mass_mₑ": 7.0, "effective_density_of_conduction_states_at_300_K_per_cm3": 4.6e+20, "conduction_bottom_at": "Γ", "distance_to_the_next_conduction_band_of_its_spin_eV": 0.04, "hole_mass_mₑ": 3.1, "hole_masses_by_direction_mₑ": {"at 15° from a": 1.9, "along b": 2.8, "at 15° from the normal to the ab plane": 11}, "hole_density_of_states_mass_mₑ": 3.7, "effective_density_of_valence_states_at_300_K_per_cm3": 1.8e+20, "valence_top_at": "zone-boundary point k = (0, 1, 0)", "distance_to_the_next_valence_band_of_its_spin_eV": 0.17}, "structure": {"cell": {"a": 7.013, "b": 9.39, "c": 8.01, "beta": 115.75}, "sites": [["Li", "4e", 0, 0.0549, 0.25], ["Sr", "4e", 0, 0.4225, 0.25], ["Pu", "4c", 0.25, 0.25, 0], ["O", "4e", 0, 0.6818, 0.25], ["O", "8f", 0.0529, 0.1993, 0.0943], ["O", "8f", 0.2463, 0.4457, 0.0864]], "relaxed_in": "r²SCAN", "starting_structure": "a calculated one from the Alexandria database"}, "ground_state": {"method": "r²SCAN", "program": "dft", "energy_above_hull_meV_per_atom": 22, "magnetic_order": "antiferromagnetic"}, "notes_on_the_results": {"notes": ["The gap of these bands, 1.79 eV, is well under HSE06's, 3.15, so their edges may be other states than the real ones, or have other shapes.", "The remaining notes are on the crystal's structure and ground state.", "The ground state's moments on plutonium are the spins alone, without the orbital moments that spin–orbit coupling brings. The real moments on plutonium, and their order, may be quite different, or they may vanish."], "on_the_method": {"known_error": "We have no test on magnets or on bands as narrow as its electrons' and holes', whose masses depend strongly on the functional, and whose real carriers often hop as small polarons."}}, "run_times": {"this_property": ["r²SCAN single point with band energies, 4 runs (16 atoms, 180 k-points, spin-polarised): from 65 s (bands at 123 k-points) to 2.2 min (bands at 320 k-points) on 16 vCPUs (Intel Xeon), summing to 6.4 min.", "BoltzTraP2, band interpolation and Boltzmann transport (16 atoms, 18 bands, 375 irreducible k-points): 8 s on 4 vCPUs (AMD EPYC).", "Together these used 1.7 vCPU-hours."]}}